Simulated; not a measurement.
{"material": "amorphous Si₅₃B₂₆C₁₄N₇ at 2.042 g/cm³", "family": "covalent amorphous films", "design": {"base": "Si", "second": "B", "second_percent": 26, "third": "N", "third_percent": 7, "fourth": "C", "fourth_percent": 14, "packing": 82}, "nominal_atomic_percent": {"B": 26.0, "C": 14.0, "N": 7.0, "Si": 53.0}, "method": "One cell of this glass, which learned potentials quenched from the melt and DFT then relaxed. One cell's values scatter about the glass's. Springs hindered gas molecules from forming while it was hot, and where there is Si they also hinder any O from bonding to C or H. The density is an input. So fast a quench leaves far more dangling bonds than a real film has, and the composition may really crystallise or unmix. VASP then calculated the cells in r²SCAN+rVV10 at one k-point, without spin. A cell counts as relaxed if no force is over 0.15 eV/Å. A learned potential proposes how the ions follow a strain or a field, and directions in which it slides are pinned. That can leave one cell's modulus a fifth too high. The moduli are Voigt's averages, an upper bound. Neighbours are counted within 0.4 Å of the sum of their covalent radii but not across four-membered rings, and their means are over the atoms other than hydrogen. The mean bond length averages each kind of bond's median, and leaves out bonds to hydrogen. The formation energy is from the elements' crystals and molecules, whose runs had their own cutoff and k-meshes, with no correction. The electrons' responses are plain r²SCAN's. The spectrum is of independent electrons on a finer mesh, with the empty bands raised by HSE06's shift. The index is at 633 nm, from ε∞ in a finite field, with that spectrum's dispersion. A defect's absorption can pull a cell's index below √ε∞.", "check_against_measurements": {"summary": "Against measurements on deposited films, at their measured densities, this method's mean error, and its root-mean-square error in a change, were: Young's modulus 15% high and 31% (9 cases, and 4 with no value); index 31% high and 76% (10 cases, and 7 with no value); dielectric constant κ 4% low and 23% (13 cases, and 1 with no value). Over amorphous materials of all sorts, they were 1% high and 2% for 50 bond lengths, and 1% high and 13% for 53 coordination numbers. The index did no better than predicting no change. No formation energy or thermal conductivity was compared.", "properties": {"Young's modulus": {"bar": "missed, with an error in a change of 31%, against a bar of 22% and 143% for predicting no change", "least_change_taken_as_resolved": "37%"}, "dielectric constant κ": {"bar": "missed, with an error in a change of 23%, against a bar of 15% and 40% for predicting no change", "least_change_taken_as_resolved": "27%"}, "mean bond length": {"bar": "missed, with an error in a change of 2.7% among films, against a bar of 2% and 22% for predicting no change", "least_change_taken_as_resolved": "4%"}, "mean coordination number": {"bar": "missed, with an error in a change of 13% (15% among films), against a bar of 10% and 69% for predicting no change", "least_change_taken_as_resolved": "17%"}}, "failed": {"refractive index": "an error in a change of 76%, against a bar of 3.5% and 18% for predicting no change"}}, "atoms_in_the_cell": {"B": 25, "C": 14, "N": 7, "Si": 52}, "density_g_per_cm3": 2.042, "youngs_modulus_gpa": 110.212, "mean_coordination": 3.816, "mean_bond_length_angstrom": 2.031, "formation_energy_ev_per_atom": 0.277, "pressure_gpa": -4.842, "bulk_modulus_gpa": 66.841, "shear_modulus_gpa": 44.978, "hse06_gap_between_levels_at_gamma_ev": 0.334, "failures": ["It gave no response to a field. The electrons didn't reach self-consistency."], "structure_from_the_learned_potential": {"cubic_cell_side_angstrom": 11.754, "positions_angstrom": {"B": [[11.141, 7.678, 3.987], [4.467, 11.699, 1.607], [5.173, 5.249, 10.656], [6.228, 6.693, 7.752], [6.154, 5.666, 9.205], [5.927, 3.752, 6.593], [6.642, 4.359, 10.293], [4.879, 6.45, 6.571], [0.8, 7.655, 7.214], [5.682, 5.168, 7.524], [1.056, 3.94, 10.062], [10.915, 0.921, 10.414], [0.224, 3.848, 1.846], [9.549, 7.257, 3.61], [4.343, 4.687, 6.678], [5.88, 4.532, 1.924], [9.684, 4.851, 2.295], [1.106, 4.966, 6.676], [3.831, 2.161, 0.292], [8.177, 8.952, 9.54], [7.929, 5.375, 9.569], [1.367, 3.05, 11.563], [0.039, 10.103, 10.157], [6.155, 5.147, 0.319], [11.605, 5.919, 10.741]], "C": [[0.539, 6.173, 7.641], [2.005, 7.586, 3.883], [10.672, 7.049, 10.894], [0.778, 6.965, 3.82], [11.751, 9.419, 8.834], [2.784, 3.33, 0.552], [4.667, 1.387, 1.317], [2.695, 3.881, 1.942], [8.829, 5.905, 3.188], [9.177, 4.135, 0.86], [9.027, 5.914, 8.581], [10.657, 11.144, 10.602], [11.34, 4.504, 10.015], [2.301, 4.596, 9.423]], "N": [[1.505, 4.124, 2.504], [0.475, 4.584, 5.399], [1.993, 8.14, 6.525], [0.125, 3.198, 0.61], [9.917, 1.92, 10.676], [11.021, 4.532, 2.692], [0.024, 8.716, 7.885]], "Si": [[6.517, 2.33, 9.736], [3.985, 1.176, 6.37], [6.367, 9.171, 4.321], [8.668, 9.09, 3.888], [9.094, 7.2, 10.038], [3.418, 7.597, 7.453], [4.394, 3.37, 5.173], [11.658, 8.452, 11.515], [6.152, 1.906, 7.372], [2.676, 4.003, 7.669], [1.977, 6.395, 9.032], [11.371, 9.689, 4.607], [6.965, 5.47, 3.379], [2.761, 1.769, 8.325], [6.331, 8.031, 9.503], [10.38, 10.249, 0.596], [3.521, 10.293, 0.486], [10.463, 3.46, 11.364], [8.064, 5.269, 11.617], [8.153, 6.789, 7.139], [10.582, 4.184, 6.04], [10.747, 5.186, 8.329], [5.475, 7.015, 4.619], [8.271, 1.232, 10.961], [1.997, 9.144, 5.072], [5.523, 7.064, 11.487], [5.98, 2.481, 2.124], [6.246, 10.12, 6.533], [3.612, 6.918, 3.161], [4.107, 10.894, 9.999], [8.318, 9.106, 7.527], [1.15, 1.376, 10.111], [0.56, 5.107, 3.75], [8.8, 10.598, 10.653], [3.637, 7.91, 0.891], [6.776, 0.968, 3.865], [9.108, 5.819, 5.171], [4.333, 1.497, 10.137], [3.964, 10.785, 5.291], [9.398, 10.308, 5.852], [5.262, 11.008, 3.338], [4.762, 9.368, 8.333], [7.281, 3.943, 5.167], [1.734, 6.836, 11.417], [9.101, 2.417, 5.195], [9.052, 1.196, 3.137], [1.857, 10.959, 10.648], [10.069, 10.79, 2.885], [3.288, 4.771, 10.976], [7.673, 0.545, 6.048], [8.229, 2.435, 1.279], [4.156, 4.542, 2.944]]}}, "structure_relaxed_by_dft": {"cubic_cell_side_angstrom": 11.754, "positions_angstrom": {"B": [[11.079, 7.627, 4.081], [4.546, 11.722, 1.58], [5.11, 5.255, 10.601], [6.253, 6.698, 7.692], [6.16, 5.69, 9.177], [5.884, 3.704, 6.59], [6.595, 4.358, 10.301], [4.873, 6.448, 6.519], [0.789, 7.653, 7.21], [5.719, 5.174, 7.409], [0.976, 3.858, 9.849], [10.919, 0.94, 10.393], [0.204, 3.812, 1.872], [9.516, 7.334, 3.488], [4.295, 4.698, 6.664], [5.849, 4.569, 1.889], [9.673, 4.856, 2.305], [1.115, 4.952, 6.714], [3.851, 2.153, 0.294], [8.204, 8.967, 9.554], [7.93, 5.393, 9.599], [1.369, 2.825, 11.722], [0.094, 10.134, 10.161], [6.098, 5.088, 0.267], [11.524, 5.939, 10.779]], "C": [[0.554, 6.181, 7.661], [1.963, 7.588, 3.876], [10.613, 7.064, 10.952], [0.742, 6.937, 3.838], [0.043, 9.455, 8.827], [2.756, 3.276, 0.593], [4.744, 1.432, 1.297], [2.669, 3.848, 1.977], [8.817, 5.89, 3.21], [9.176, 4.136, 0.87], [9.014, 5.913, 8.576], [10.699, 11.173, 10.639], [11.342, 4.519, 10.057], [2.253, 4.57, 9.432]], "N": [[1.486, 4.048, 2.542], [0.498, 4.537, 5.434], [1.999, 8.13, 6.548], [0.127, 3.156, 0.617], [9.906, 1.928, 10.642], [11.012, 4.498, 2.716], [0.038, 8.74, 7.882]], "Si": [[6.531, 2.33, 9.763], [4.047, 1.117, 6.405], [6.313, 9.219, 4.337], [8.655, 9.163, 3.944], [9.107, 7.225, 9.996], [3.435, 7.562, 7.44], [4.345, 3.355, 5.157], [11.623, 8.485, 11.506], [6.166, 1.898, 7.439], [2.697, 3.997, 7.665], [1.988, 6.411, 9.035], [11.376, 9.696, 4.632], [6.968, 5.418, 3.395], [2.847, 1.766, 8.325], [6.37, 8.032, 9.478], [10.375, 10.294, 0.647], [3.541, 10.349, 0.463], [10.445, 3.445, 11.358], [8.036, 5.244, 11.611], [8.197, 6.759, 7.079], [10.563, 4.23, 6.037], [10.757, 5.226, 8.324], [5.465, 7.019, 4.576], [8.284, 1.212, 11.004], [1.975, 9.116, 5.081], [5.493, 7.065, 11.437], [6.04, 2.554, 2.042], [6.324, 10.091, 6.595], [3.563, 6.92, 3.139], [4.105, 10.904, 9.962], [8.398, 9.054, 7.546], [1.107, 1.561, 10.029], [0.566, 5.078, 3.786], [8.818, 10.574, 10.724], [3.635, 7.934, 0.878], [6.825, 1.085, 3.966], [9.416, 6.12, 5.125], [4.359, 1.491, 10.163], [3.973, 10.746, 5.236], [9.467, 10.299, 5.927], [5.298, 11.112, 3.327], [4.762, 9.361, 8.317], [6.988, 3.566, 4.916], [1.754, 6.913, 11.386], [9.084, 2.421, 5.255], [9.074, 1.211, 3.194], [1.884, 11.026, 10.634], [10.084, 10.812, 2.915], [3.231, 4.716, 10.993], [7.618, 0.48, 6.158], [8.267, 2.404, 1.307], [4.127, 4.592, 2.918]]}}, "run_times": ["melt and quenches on learned NEPs in LAMMPS, and an anneal on PET-MAD-S 1.6, 6 runs (98 to 102 atoms): 5,712 to 9,051 s each on 4 vCPUs (AMD EPYC).", "r²SCAN+rVV10 relaxation in VASP, 6 runs (98 to 102 atoms): 928 to 3,614 s each on 16 vCPUs (AMD EPYC).", "r²SCAN response to a field in VASP, with no result, 2 runs: 95 to 6,947 s each on 16 vCPUs (AMD EPYC).", "r²SCAN+rVV10 elastic constants in VASP, 5 runs (98 to 102 atoms): 710 to 2,274 s each on 16 vCPUs (AMD EPYC, Intel Xeon).", "HSE06 levels in VASP, 4 runs (98 to 102 atoms): 91 to 124 s each on 16 vCPUs (AMD EPYC, Intel Xeon).", "r²SCAN optical spectrum in VASP, 4 runs (98 to 102 atoms): 363 to 687 s each on 16 vCPUs (AMD EPYC, Intel Xeon).", "r²SCAN response to a field in VASP, 2 runs (98 to 102 atoms): 2,573 to 2,962 s each on 16 vCPUs (AMD EPYC, Intel Xeon).", "a step, with no result, 2 runs: 12,950 to 13,525 s each on 16 vCPUs (AMD EPYC, Intel Xeon).", "r²SCAN+rVV10 force constants in VASP, 2 runs (98 to 102 atoms): 719 to 914 s each on 16 vCPUs (AMD EPYC).", "r²SCAN+rVV10 elastic constants in VASP, with no result: 510 s on 16 vCPUs (AMD EPYC)."]}